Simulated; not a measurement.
{"fragment": "NH2", "formula": "H2N", "covered_by": "PhEt*, 2 in the cell, or 1.3 a nm²", "abbreviations": {"PhEt": "ethylbenzene, C8H10"}, "face": "Ru(0001)", "about": "Part of a network of reactions for the thermal atomic layer deposition of Ru on itself. The slab was cut from the crystal at rev-vdW-DF2's lattice (a = 2.711, c = 4.276 Å), and is 6.4 Å thick, with its lowest 50% of atoms held. In rev-vdW-DF2's tests of this slab with Cl, CO and an adatom, a finer k-mesh than the energies' moved an energy of adsorption by up to 0.01 eV (0.5%), a wider cell (where the site was the same) by 0.01 eV (0.6%), and more held layers by 0.07 eV (3.3%), where the percentages are of those energies' mean size.", "method": "Plane-wave PAW DFT in our DFT code. rev-vdW-DF2 made the structures and vibrations, from starts that learned potentials proposed, and r²SCAN+rVV10, optB88-vdW and RPBE are single points on those structures. optB88-vdW is close kin to rev-vdW-DF2, so their agreement shows little. RPBE has no dispersion, so it binds large fragments too weakly, to the slab and to each other. A star marks what is adsorbed. Energies are electronic, with no zero-point energy unless they say so. PET-MAD ran with D3 dispersion. The slab is Ru100, with its lowest 50 atoms held, in a cell of 1.59 nm² by 25 Å, with a dipole correction. Its k-mesh is 2×2 shifted for structures and 3×3 shifted for energies, which are extrapolated from a Gaussian smearing of 0.2 eV. Each energy had a search for lower electronic states. rev-vdW-DF2's also tested for a magnet, and the other methods have spin only where it found one. In a bond or a structure the slab's atoms are marked (s) and the layer's (l), and z is from the slab's highest atom under the layer alone. Atoms count as bonded within 1.22 times the sum of their covalent radii plus 0.1 Å, and hollows of different stacking aren't told apart. Wavenumbers are with the slab held still, so by the reduced mass the stretch of a bond to one of its atoms is too low, by up to about half where that atom is much the lighter. The layer is held still too, so the stretch of a heavy atom's bond to one of its light atoms can be several times too low. The layer's copies are spectators, and whatever the equation names is added to them. Every structure has that same count, which stay whole on the slab but are arranged anew, and its energy is taken against the layer alone, as its own search arranged it, which needn't be the lowest way. What is added can squeeze the spectators into the rest of a small cell, which can cost more than on a wide face at this coverage. Only a metal atom that is added, bare or in a complex, may bond to spectators, and not if one of its ligands is their like. Any other bond to one counts as another species, and so as another step. Whether such a layer would form, or last at a process's temperature, isn't tested here.", "the_layer_alone_in_rev-vdW-DF2": {"copies_by_their_bonds": {"C to 1 Ru (×5)": 2}}, "known_errors": ["Against 9 binding energies of H, O and small molecules on Ru, Rh and Ir, derived from measurements, the mean absolute error was 0.33 eV (29% of the mean size) in rev-vdW-DF2, 0.49 (43%) in r²SCAN+rVV10, 0.33 (29%) in optB88-vdW and 0.29 (25%) in RPBE. In rev-vdW-DF2, all of them were too strong. RPBE's error is mostly that of NH₃ and two alkanes, which it binds too weakly or not at all. In rev-vdW-DF2, 7 differences between them of over 0.2 eV (0.61 on average) were 25% off, and 100% had the right sign. So rev-vdW-DF2 missed our pass mark (0.2 eV and 25%, with differences under 50% off and 85% right in sign). Trends between faces are barely tested. No measured case had a halogen, a precursor or a large ligand, or was on Mo or a compound.", "That check is of clean faces. Among spectators only two values were checked, water's binding among O on Ru and CO's barrier to burning among O on Rh (with 0.44 of a layer, against the measured 0.5), and the mean absolute error was 0.18 eV (20% of the mean size) in rev-vdW-DF2, 0.33 (37%) in r²SCAN+rVV10, 0.18 (21%) in optB88-vdW and 0.27 (30%) in RPBE. These are too few for a pass.", "A lower arrangement may exist. A fragment that is no step's reactant has seldom had such a start.", "Of 161 random states and tops on covered faces, a search twice as long from another seed found one lower by over 0.1 eV for 29 (18%), by 1.12 eV at most, and only a higher one for 25. It found one for 1 of the 2 that had none.", "In 14 random cases with no spin in the narrower cells, VASP's r²SCAN+rVV10 gave the saddles' heights over their two ends within 0.008 eV of this program's on average (1.0% of their mean size), and 0.04 eV at worst."], "search": "The learned potential PET-MAD relaxed 73 starts, and then 32 changes to the lowest. Some were set aside, as a spectator broke up (4 starts); it bonded to a spectator (2 starts). Another learned potential relaxed the lowest again. DFT relaxed 4 of the proposed structures.", "reaction": "NH3(g) → NH2* + 0.5 H2(g)", "its_energy_eV": {"covered": {"rev-vdW-DF2": -0.57, "r²SCAN+rVV10": -0.62, "optB88-vdW": -0.57, "RPBE": -0.01, "range": "0.61 eV, 138% of their mean size (0.05 eV without RPBE)", "signs": "too near zero to tell"}, "clean": {"rev-vdW-DF2": -0.75, "r²SCAN+rVV10": -0.81, "optB88-vdW": -0.73, "RPBE": -0.18}}, "rise_from_the_clean_face_eV": {"rev-vdW-DF2": 0.18, "r²SCAN+rVV10": 0.19, "optB88-vdW": 0.16, "RPBE": 0.17, "range": "0.03 eV, 17% of their mean size (0.03 eV without RPBE)", "signs": "agree"}, "in_rev-vdW-DF2": {"bonded": "N to 2 Ru", "bonded_on_the_clean_face": "N to 2 Ru", "bonds_to_the_slab_Å": {"N1–Ru(s)": [2.11, 2.12]}, "own_bonds_Å": {"N1–H2": 1.02, "N1–H3": 1.02}, "bader_charge_e": -0.36, "bader_charges_e": {"N1": -1.06, "H2": 0.35, "H3": 0.34}, "work_function_eV": {"the_layer_alone": 3.92, "with_it": 3.73}, "wavenumbers_cm-1": "156 301 468 615 626 680 1489 3318 3406", "to_the_nearest_spectators_Å": ["H3–H(l) 3.29", "H3–H(l) 3.71"], "structure_Å": "N1 0.00 0.00 1.65; H2 0.01 0.83 2.25; H3 0.00 -0.83 2.25; Ru(s) -1.34 0.04 0.01; Ru(s) 1.32 0.03 0.00; H(l) 1.26 -3.85 2.53; H(l) -3.30 -2.52 2.31"}, "notes": ["Some of the clean face's values are from a cell of another width."], "run_times": ["a search for a fragment's layers with the learned potential PET-MAD (208 atoms): 3,954 s on 16 vCPUs (AMD EPYC).", "anneals by molecular dynamics, and relaxations with a learned potential, and not DFT (136 atoms): 114 s on one shared H100.", "relaxations with a learned potential, and not DFT, 2 runs (136 to 139 atoms): 2 s each on one shared H100.", "rev-vdW-DF2 relaxation of a slab in our DFT code, 8 runs (136 to 139 atoms): 252 to 1,775 s each on 16 vCPUs (AMD EPYC, Intel Xeon).", "rev-vdW-DF2 single point on a slab in our DFT code, with a search for lower electronic states, 3 runs (136 to 139 atoms): 80 to 973 s each on 16 vCPUs (AMD EPYC).", "a search for a fragment's poses with the learned potential PET-MAD (103 atoms): 117 s on 16 vCPUs (Intel Xeon).", "a search for a fragment's poses among spectators with the learned potential PET-MAD (139 atoms): 523 s on 16 vCPUs (Intel Xeon).", "r²SCAN+rVV10 single point on a slab in our DFT code, with a search for lower electronic states, 2 runs (136 to 139 atoms): 437 to 723 s each on 16 vCPUs (AMD EPYC, Intel Xeon).", "optB88-vdW single point on a slab in our DFT code, with a search for lower electronic states, 2 runs (136 to 139 atoms): 120 to 291 s each on 16 vCPUs (AMD EPYC, Intel Xeon).", "RPBE single point on a slab in our DFT code, with a search for lower electronic states, 2 runs (136 to 139 atoms): 109 to 195 s each on 16 vCPUs (AMD EPYC, Intel Xeon).", "rev-vdW-DF2 force constants of an adsorbate by finite differences in our DFT code (139 atoms): 734 s on 16 vCPUs (AMD EPYC)."]}